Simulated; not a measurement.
{"material": "amorphous SiO₂/largely crystalline HfO₂ with an oxide layer of 75% Rb and 25% Ge", "family": "dipole layers between amorphous silica and largely crystalline hafnia", "design": {"dopant": "Rb", "codopant": "Ge", "share": 25}, "added_cations_1e14_per_cm2": {"Ge": 1.81, "Rb": 5.44}, "method": "Learned potentials made this structure. NEP89 quenched the two films, and PET-MAD relaxed them, and then, with every mass set to 25 u, melted the middle of the stack at 5000 K, held it at 3200 K for 4.5 ps, cooled it to 1400 K in 9 ps and then to 100 K, and relaxed it. r²SCAN at 500 eV (PAW, Γ point, dipole correction) then relaxed it for up to 12 steps, towards 0.12 eV/Å. Atoms tagged 0 stayed where the potentials put them, and those tagged 2 moved as one body. The undoped stacks' and crystalline oxides' values were calculated beforehand in the DFT code, with the same PAW files. A threshold shift is the vacuum step of a blank, which is the same stack with a layer of HfO₂, less this stack's.", "check_against_measurements": "This method missed its check: for six elements, differences between mean shifts were 0.32 V off, where 0.25 was allowed and predicting no change gives 0.44. That supports a large change's direction, and not its size. The other quantities are unchecked. No measured shift was compared for Ge. No measured shift was compared for Rb.", "limits": "There is no silicon channel, gate metal or fixed charge, and the layer was put at the interface by hand. The potentials have no explicit long-range electrostatics. PET-MAD's energies favour large dipoles more than r²SCAN's do, so it probably exaggerates differences between layers. The slab's free faces can set its gap. The melt's height is fixed by an assumed volume for each oxide, which the added thickness mostly repeats.", "note": "This is one small glass. Its step scatters from glass to glass by 0.6 to 1.2 V, depending on the layer, so only the mean of many is a prediction. A state's shares are as the DFT code divides it among the atoms, and another division would give other shares.", "zero_of_the_shifts": "The blank only adds HfO₂ to HfO₂, which should shift nothing, yet its vacuum step lies 0.26 ± 0.05 V from that of the stack with no layer, for an unknown cause. So the zero of these shifts is unsure by about that much, and those from the blank were mostly more negative than the measured ones.", "threshold_shift_of_all_cells_V": {"mean": -1.638, "standard_error": 0.102, "cells": 123, "mean_from_the_stack_with_no_layer": -1.373}, "r2SCAN": {"vacuum_step_hafnia_less_silica_eV": 1.749, "slab_gap_eV": 2.254, "highest_filled_state_shares": {"Si": 0.0, "O": 0.95, "Hf": 0.05, "Rb": 0.0, "Ge": 0.0}, "lowest_empty_state_shares": {"Si": 0.3, "O": 0.66, "Hf": 0.0, "Rb": 0.03, "Ge": 0.0}, "threshold_shift_V": -2.99, "largest_force_left_eV_per_angstrom": 0.083, "dopants": {"Ge": {"effective_coordination_number": 3.95, "oxygen_bond_angstrom": 1.748, "share_of_its_oxygens_on_Si": 0.25, "share_of_its_oxygens_on_Hf": 0.75}, "Rb": {"effective_coordination_number": 5.52, "oxygen_bond_angstrom": 2.875, "share_of_its_oxygens_on_Si": 0.59, "share_of_its_oxygens_on_Hf": 0.48}}, "Si_O_Si_bridges": 45, "oxygens_on_one_Si": 6, "O_O_bonds": 0}, "structure_from_the_learned_potentials": {"cell_angstrom": [10.5, 10.5, 29.0], "elements": "Si Si O O O O Si Si O Si Si Si O O Si O O O O O Si Si Si O Si Si O O Si Si O Si O O O O O Si Si O O O O O O O O O O O Si O Si O O O Si O O O Si O O O O O O O O Si Si O O O O O Hf Hf Hf O O O Hf O O O O O Hf O Hf O Hf O O O O Hf O O Hf O Hf Hf Hf O O Hf Hf O Hf O O O O O Hf O O O O O Hf Hf Hf O Hf O Hf O O O O O O Hf O O O O O Hf O Hf Rb Ge O Rb Rb Rb Ge O O Rb O O O O Rb", "tags": "111011101000100000101010100111110001000011100110010010100101111001100101112111111212122221212121122212221112112222121112212121122211112222221121111111111111111", "positions_angstrom": [[0.131, 0.233, 10.789], [8.281, 0.893, 9.021], [2.019, 5.777, 9.495], [2.651, 1.291, 7.085], [3.377, 8.98, 11.048], [7.968, 0.445, 12.465], [4.121, 8.188, 12.262], [8.625, 1.405, 5.976], [6.797, 6.322, 11.976], [2.862, 2.906, 7.016], [1.826, 6.92, 8.369], [10.411, 3.842, 5.926], [3.517, 8.704, 13.68], [6.499, 3.457, 7.249], [7.624, 4.631, 7.293], [4.256, 3.054, 6.094], [7.015, 5.874, 6.469], [8.949, 10.359, 5.553], [5.672, 8.633, 12.071], [7.37, 8.236, 5.428], [8.932, 9.79, 12.852], [3.783, 0.12, 7.123], [2.594, 4.293, 9.818], [3.461, 9.398, 6.092], [7.048, 7.85, 11.658], [7.291, 8.768, 8.634], [8.755, 1.414, 7.619], [7.96, 4.465, 13.539], [0.191, 3.226, 11.491], [8.017, 3.847, 10.092], [9.559, 9.854, 14.337], [3.901, 5.017, 12.472], [2.096, 7.242, 5.222], [6.136, 8.044, 7.744], [7.091, 1.838, 5.49], [2.769, 4.633, 13.543], [9.135, 4.276, 6.839], [0.604, 6.722, 5.71], [6.324, 7.329, 6.28], [3.176, 3.6, 8.474], [10.468, 1.642, 11.547], [10.357, 9.616, 11.924], [7.872, 2.251, 9.769], [7.843, 4.937, 8.857], [9.776, 2.42, 5.344], [7.416, 8.088, 10.094], [1.627, 8.333, 9.142], [1.421, 3.504, 6.509], [3.222, 7.095, 7.545], [9.447, 4.069, 10.863], [3.409, 7.758, 6.067], [8.639, 8.682, 7.675], [6.82, 4.787, 12.543], [4.869, 7.239, 5.558], [3.834, 6.612, 12.166], [10.0, 7.893, 5.445], [8.78, 8.806, 6.026], [1.648, 0.169, 10.196], [7.026, 10.352, 8.882], [6.8, 3.962, 11.128], [1.522, 3.945, 14.354], [5.29, 4.522, 13.104], [1.392, 3.43, 10.437], [5.224, 0.85, 6.898], [3.758, 9.966, 8.584], [0.557, 3.588, 13.026], [3.706, 4.325, 11.0], [0.204, 5.249, 5.089], [0.657, 6.54, 7.327], [2.638, 9.48, 9.694], [5.748, 2.313, 6.377], [9.524, 0.096, 9.649], [6.362, 6.33, 20.27], [9.876, 2.633, 18.559], [7.917, 2.606, 23.905], [0.688, 4.992, 15.215], [7.684, 6.18, 18.819], [4.68, 5.803, 17.011], [5.046, 7.889, 19.728], [1.166, 9.776, 16.052], [8.264, 8.287, 12.633], [2.667, 6.111, 23.899], [0.093, 7.762, 19.732], [10.358, 2.609, 23.848], [8.666, 8.004, 19.463], [7.919, 6.105, 23.9], [2.66, 9.61, 23.903], [10.312, 7.862, 21.892], [9.063, 7.858, 23.478], [1.394, 4.462, 17.982], [6.476, 9.606, 22.378], [8.774, 9.48, 16.931], [9.064, 0.855, 23.48], [8.388, 4.403, 19.529], [7.59, 4.353, 22.089], [2.677, 6.85, 15.997], [3.746, 9.541, 16.368], [3.81, 0.858, 23.478], [5.063, 0.856, 21.894], [7.592, 0.854, 22.092], [2.429, 2.864, 17.393], [5.063, 7.856, 21.891], [3.811, 7.859, 23.475], [3.813, 4.358, 23.48], [0.16, 1.053, 19.672], [9.848, 6.085, 18.247], [0.942, 6.063, 20.301], [1.227, 6.111, 22.372], [7.599, 9.582, 18.56], [6.266, 9.607, 20.27], [6.477, 6.105, 22.377], [7.591, 7.858, 22.09], [5.063, 4.357, 21.895], [10.314, 0.858, 21.892], [0.925, 9.624, 20.088], [10.36, 6.11, 23.845], [0.895, 6.226, 16.839], [5.144, 7.094, 15.442], [1.251, 7.962, 18.051], [2.341, 7.862, 22.084], [2.342, 0.861, 22.087], [3.812, 9.568, 19.278], [6.476, 2.604, 22.378], [7.813, 2.457, 18.718], [1.224, 9.611, 22.373], [3.803, 1.89, 18.458], [5.052, 0.897, 19.673], [10.355, 9.611, 23.848], [1.227, 2.61, 22.375], [2.666, 2.61, 23.904], [6.362, 0.635, 18.178], [6.385, 7.961, 18.19], [7.472, 2.776, 16.939], [6.314, 2.394, 20.189], [5.102, 9.606, 23.846], [9.064, 4.355, 23.476], [5.108, 2.606, 23.852], [5.109, 6.11, 23.851], [7.912, 9.607, 23.911], [2.342, 4.36, 22.089], [1.433, 0.951, 18.051], [10.447, 4.34, 19.593], [10.313, 4.356, 21.89], [2.329, 9.667, 17.854], [9.017, 2.34, 14.905], [3.744, 8.113, 15.384], [3.857, 4.048, 16.691], [7.734, 6.591, 15.19], [5.411, 1.682, 15.881], [5.699, 1.245, 11.34], [10.088, 9.134, 15.876], [1.901, 2.68, 15.299], [1.111, 2.717, 20.306], [1.843, 0.422, 13.749], [6.558, 5.416, 17.4], [8.743, 0.564, 19.392], [3.962, 6.653, 18.603], [10.243, 7.411, 15.633], [0.153, 6.679, 12.875]]}, "structure_after_r2SCAN": {"cell_angstrom": [10.5, 10.5, 29.0], "elements": "Si Si O O O O Si Si O Si Si Si O O Si O O O O O Si Si Si O Si Si O O Si Si O Si O O O O O Si Si O O O O O O O O O O O Si O Si O O O Si O O O Si O O O O O O O O Si Si O O O O O Hf Hf Hf O O O Hf O O O O O Hf O Hf O Hf O O O O Hf O O Hf O Hf Hf Hf O O Hf Hf O Hf O O O O O Hf O O O O O Hf Hf Hf O Hf O Hf O O O O O O Hf O O O O O Hf O Hf Rb Ge O Rb Rb Rb Ge O O Rb O O O O Rb", "tags": "111011101000100000101010100111110001000011100110010010100101111001100101112111111212122221212121122212221112112222121112212121122211112222221121111111111111111", "positions_angstrom": [[0.189, 0.321, 10.746], [8.29, 0.9, 9.065], [2.002, 5.795, 9.49], [2.651, 1.291, 7.085], [3.38, 8.862, 10.892], [7.93, 0.325, 11.638], [4.107, 8.323, 12.226], [8.625, 1.405, 5.976], [6.802, 6.378, 12.006], [2.862, 2.906, 7.016], [1.826, 6.92, 8.369], [10.411, 3.842, 5.926], [3.434, 9.114, 13.464], [6.499, 3.457, 7.249], [7.624, 4.631, 7.293], [4.256, 3.054, 6.094], [7.015, 5.874, 6.469], [8.949, 10.359, 5.553], [5.664, 8.712, 12.003], [7.37, 8.236, 5.428], [8.844, 9.932, 12.546], [3.783, 0.12, 7.123], [2.611, 4.328, 9.828], [3.461, 9.398, 6.092], [7.033, 7.905, 11.646], [7.291, 8.768, 8.634], [8.755, 1.414, 7.619], [7.943, 4.413, 13.465], [0.179, 3.307, 11.517], [7.989, 3.851, 10.084], [9.225, 10.45, 14.016], [3.893, 5.144, 12.474], [2.096, 7.242, 5.222], [6.136, 8.044, 7.744], [7.091, 1.838, 5.49], [2.716, 4.744, 13.466], [9.135, 4.276, 6.839], [0.604, 6.722, 5.71], [6.324, 7.329, 6.28], [3.176, 3.6, 8.474], [10.522, 1.706, 11.56], [10.364, 9.662, 11.822], [7.806, 2.292, 9.7], [7.843, 4.937, 8.857], [9.776, 2.42, 5.344], [7.423, 8.047, 10.066], [1.574, 8.373, 9.05], [1.421, 3.504, 6.509], [3.222, 7.095, 7.545], [9.432, 4.07, 10.808], [3.409, 7.758, 6.067], [8.639, 8.682, 7.675], [6.801, 4.819, 12.51], [4.869, 7.239, 5.558], [3.851, 6.744, 12.289], [10.0, 7.893, 5.445], [8.78, 8.806, 6.026], [1.718, 0.22, 10.184], [7.026, 10.352, 8.882], [6.747, 4.021, 11.078], [1.389, 4.336, 14.335], [5.269, 4.586, 13.092], [1.421, 3.489, 10.487], [5.224, 0.85, 6.898], [3.758, 9.966, 8.584], [0.469, 3.78, 13.022], [3.741, 4.479, 10.971], [0.204, 5.249, 5.089], [0.657, 6.54, 7.327], [2.61, 9.479, 9.647], [5.748, 2.313, 6.377], [9.682, 0.226, 9.514], [6.096, 7.143, 20.072], [9.64, 3.416, 18.321], [7.666, 3.426, 23.679], [0.598, 5.552, 14.992], [7.389, 6.957, 18.635], [4.362, 6.514, 16.942], [4.742, 8.689, 19.534], [0.508, 10.594, 16.088], [8.24, 8.39, 12.609], [2.416, 6.931, 23.672], [-0.204, 8.551, 19.505], [10.108, 3.429, 23.621], [8.386, 8.815, 19.182], [7.668, 6.925, 23.674], [2.41, 10.43, 23.676], [10.062, 8.682, 21.665], [8.813, 8.678, 23.251], [1.122, 5.292, 17.838], [6.226, 10.426, 22.151], [8.176, 10.05, 16.496], [8.814, 1.675, 23.253], [8.122, 5.175, 19.319], [7.339, 5.173, 21.862], [2.47, 7.48, 15.802], [3.276, 10.209, 16.051], [3.56, 1.677, 23.252], [4.812, 1.676, 21.667], [7.341, 1.674, 21.865], [2.158, 3.625, 17.438], [4.812, 8.675, 21.664], [3.56, 8.679, 23.248], [3.562, 5.178, 23.253], [-0.098, 1.838, 19.457], [9.538, 6.842, 17.984], [0.639, 6.87, 20.076], [0.976, 6.931, 22.145], [7.261, 10.342, 18.273], [6.009, 10.406, 20.026], [6.226, 6.925, 22.15], [7.34, 8.677, 21.863], [4.812, 5.176, 21.668], [10.063, 1.677, 21.666], [0.682, 10.395, 19.785], [10.109, 6.93, 23.618], [0.644, 6.923, 16.64], [5.006, 7.745, 15.358], [0.998, 8.619, 17.827], [2.09, 8.681, 21.857], [2.091, 1.68, 21.86], [3.55, 10.374, 18.991], [6.225, 3.423, 22.152], [7.567, 3.243, 18.469], [0.974, 10.431, 22.146], [3.592, 2.82, 18.474], [4.84, 1.703, 19.499], [10.104, 10.431, 23.621], [0.977, 3.429, 22.148], [2.415, 3.43, 23.677], [6.098, 1.47, 17.927], [6.047, 8.711, 17.985], [7.276, 3.647, 16.688], [6.124, 3.182, 19.972], [4.851, 10.426, 23.619], [8.813, 5.174, 23.249], [4.857, 3.426, 23.625], [4.859, 6.93, 23.624], [7.661, 10.426, 23.684], [2.091, 5.179, 21.862], [1.272, 1.731, 17.92], [10.163, 5.146, 19.409], [10.063, 5.175, 21.663], [1.982, 10.372, 17.684], [9.179, 2.648, 15.271], [3.584, 8.715, 15.23], [3.537, 4.786, 16.554], [7.639, 6.51, 15.154], [5.146, 2.646, 15.645], [5.544, 1.31, 11.252], [9.616, 9.715, 15.616], [1.676, 3.16, 15.39], [0.869, 3.527, 20.049], [1.698, 0.848, 13.866], [6.209, 6.082, 17.35], [8.534, 1.29, 18.992], [3.624, 7.421, 18.493], [9.977, 8.025, 15.339], [0.148, 6.924, 12.66]]}, "run_times": ["melt and quench of 2 cells with the learned potential PET-MAD, 64 runs (159 atoms): 2,054 to 6,371 s each on 4 vCPUs (AMD EPYC, Intel Xeon).", "r²SCAN relaxation, 125 runs (159 atoms): 105 to 773 s each on 16 vCPUs (AMD EPYC, Intel Xeon).", "HSE06 single point, 4 runs (159 atoms): 440 to 1,208 s each on 16 vCPUs (AMD EPYC, Intel Xeon)."]}